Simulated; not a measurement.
{"formula": "SrPd2Sb2", "space_group": "I4/mmm", "property": "surface energy and work function", "of": {"face": "(1 0 1)", "terminations": ["Sr, with Pd at 1.07 Å beneath it as cut", "Pd, with Sb at 0.51 Å beneath it as cut"]}, "method": {"name": "r²SCAN on a slab", "program": "dft", "known_error": "In our r²SCAN tests, work functions were 0.2 eV too low on average and up to 0.7 (37 faces of 16 crystals), and five elements' mean surface energies within 21% of measurement; compounds' are untested."}, "notes": ["The surface stress is rough: in our test on one face of a metal, it went from 0.8 to 1.9 N/m with the mesh and the thickness.", "The cut breaks 14.4 Sr–Pd (3.60 Å), 14.4 Sr–Sb (3.59 Å), 7.2 Pd–Pd (3.29 Å) and 7.2 Pd–Sb (2.67 Å) bonds per nm², for the two new faces together.", "The slab's two sides differ, so its energy and stress are their means, and any pair of numbers is in the order of the terminations.", "The slab is bare and stoichiometric. A learned potential (PET-OMat) chose its cut and starting positions, from which r²SCAN relaxed it, with its middle held. A reconstruction may have been missed, and no other thickness was tried.", "The values leave out spin–orbit coupling.", "The remaining notes are on the crystal's structure and ground state.", "A real form can lie above another if it is made at high pressure or temperature. DFT can also misrank two forms, as r²SCAN puts rutile above anatase, and hcp Co above bcc."], "caution": "The crystal's structure or ground state is in some doubt; see the notes after the results.", "structure": {"cell": {"a": 4.648, "c": 11.011}, "sites": [["Sr", "2a", 0, 0, 0], ["Pd", "4d", 0, 0.5, 0.25], ["Sb", "4e", 0, 0, 0.3687]], "relaxed_in": "r²SCAN", "starting_structure": "a calculated one from the Materials Project", "slab": {"atoms": 20, "thickness_A": 17.1, "surface_cell": {"a": 4.65, "b": 6.41, "gamma": 111.3}}}, "values": {"mean_surface_energy_J_per_m2": 0.77, "work_function_eV": [2.1, 4.83], "mean_tensile_surface_stress_averaged_over_directions_N_per_m": 0.7, "outer_atoms_move_out_from_slab_middle_A": [{"Sr": -0.4}, {"Pd": -0.6}]}, "ground_state": {"method": "r²SCAN", "program": "dft", "energy_above_hull_meV_per_atom": 12, "magnetic_order": "none"}, "notes_on_the_results": {"notes": ["Another cut of this face gives 0.72 J/m².", "The remaining notes are on the crystal's structure and ground state.", "The crystal lies 12 meV per atom above another structure of this formula, one from the Materials Project in space group P4/nmm."]}, "run_times": {"this_property": ["The learned potential PET-OMat, first guess at the structure, which DFT may not use (5 atoms): 10 s on 4 vCPUs (AMD EPYC).", "The learned potential PET-OMat, screening and relaxations of candidate slabs, 3 runs (at most 112 atoms): from 50 s (1 face) to 2.5 min (12 faces) on 16 vCPUs, summing to 4.2 min.", "r²SCAN relaxation in a fixed cell (25 atoms, 32 k-points, cell with vacuum, 5 steps): 6.0 min on 4 vCPUs (Intel Xeon Platinum 8488C).", "r²SCAN relaxation in a fixed cell, 4 runs (cell with vacuum): from 29 s (15 atoms, 64 k-points, 4 steps) to 2.6 min (40 atoms, 24 k-points, 5 steps) on 16 vCPUs (Intel Xeon), summing to 5.8 min.", "r²SCAN single point, 6 runs: from 31 s (10 atoms, 864 k-points) to 3.0 min (40 atoms, 54 k-points, cell with vacuum) on 16 vCPUs, summing to 8.7 min.", "r²SCAN single point, 4 runs: from 28 s (5 atoms, 12×12×12 k-mesh) to 2.5 min (15 atoms, 144 k-points, cell with vacuum) on 4 vCPUs, summing to 4.9 min.", "Together these used 5.8 vCPU-hours.", "These runs were for 5 cuts of its faces together."]}}